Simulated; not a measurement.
{"formula": "Mg2HgZnSe4", "space_group": "I-42m", "property": "self-trapping of a carrier as a small polaron", "of": {"carrier": "electron"}, "method": {"name": "r²SCAN+rVV10 supercell at one k-point, searched from several distortions in PBEsol, with the carrier's self-interaction avoided by taking its energy from an orbital of the distorted, neutral cell and its forces from a run with a twentieth of it, and corrected for the cell's size", "program": "VASP 6.6.1, with our DFT code for the permittivities, and pydefect 0.10.1 for the correction", "known_error": "In 34 cases in oxides and halides, of which only three were free holes, it agreed with measurement on whether a carrier traps itself."}, "notes": ["A starting distortion around a single atom was calculated for Hg, and for no other element.", "The values leave out spin–orbit coupling.", "The remaining notes are on the crystal's structure and ground state.", "The gap in r²SCAN+rVV10 is typically 20 to 30% too narrow, by our tests.", "With spin–orbit coupling a gap in r²SCAN+rVV10 is usually too narrow, so it needn't be nearer the real one than the gap without."], "values": {"trapping_energy_eV": 0.0}, "structure": {"cell": {"a": 5.936, "c": 11.681}, "sites": [["Mg", "4d", 0, 0.5, 0.25], ["Hg", "2a", 0, 0, 0], ["Zn", "2b", 0, 0, 0.5], ["Se", "8i", 0.2338, 0.2338, 0.3747]], "relaxed_in": "r²SCAN+rVV10", "starting_structure": "a calculated one from the Alexandria database"}, "ground_state": {"method": "r²SCAN+rVV10", "program": "our DFT code", "energy_above_hull_meV_per_atom": 29, "magnetic_order": "none"}, "notes_on_the_results": {"notes": ["The supercell has 48 atoms, and its images lie 11.1 Å apart. In that cell, at one mean-value k-point, away from Γ, VASP relaxed one starting distortion with PBEsol, and then with r²SCAN+rVV10 the lowest that stayed localised. In r²SCAN+rVV10, at that k-point, the undistorted cell's lowest empty orbital is 57% on Se, 31% on Hg and 10% on Zn, counting only what lies within spheres about the atoms, which would miss much of it if it is s-like.", "No self-trapped electron was found. Held on a single Hg (one with 4 Se neighbours), it costs 0.73 eV more than a free electron at the conduction-band bottom, and is on the verge of spreading out. So the trapping energy is given as 0. A large polaron, wider than the cell, isn't ruled out."]}, "run_times": {"this_property": ["Our DFT code, r²SCAN single point, 2 runs (8 atoms): 8 s (75 k-points) and 9 s (200 k-points) on 4 vCPUs (Intel Xeon 6975P-C).", "Our DFT code, r²SCAN single point with band energies, 2 runs (8 atoms, 75 k-points): 9 s (bands at 3 k-points) and 15 s (bands at 49 k-points) on 4 vCPUs (Intel Xeon 6975P-C).", "Our DFT code, r²SCAN DFPT Γ-point phonons, permittivity and Born charges with their ground state (8 atoms, 75 k-points, 7×7×7 k-mesh for the density and further k-points of its own for the field's response): 88 s on 4 vCPUs (AMD EPYC 9R45).", "pydefect, finite-size charge corrections, 2 runs: 3 s each on 4 vCPUs (AMD EPYC)."]}}